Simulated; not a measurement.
{"formula": "Mg3PN", "space_group": "P4/mbm", "property": "quasiparticle band gap", "method": {"name": "G₀W₀ from r²SCAN, without phonons or spin–orbit coupling", "program": "dft", "known_error": "In our tests on 44 semiconductors without heavy atoms, none an oxide, G₀W₀ from r²SCAN missed the measured band gap by 0.15 eV on average, and was more often too wide."}, "notes": ["The DFT code gives the quasiparticle levels, and our own scripts extrapolate them in plane waves and k-points and interpolate them onto a denser mesh of k-points."], "structure": {"cell": {"a": 5.858, "c": 4.184}, "sites": [["Mg", "2a", 0, 0, 0], ["Mg", "4h", 0.2059, 0.7059, 0.5], ["P", "2d", 0, 0.5, 0], ["N", "2b", 0, 0, 0.5]], "relaxed_in": "r²SCAN", "starting_structure": "a calculated one from the Open Quantum Materials Database"}, "values": {"band_gap_eV": 2.66, "gap_type": "direct", "valence_top_at": "Γ", "conduction_bottom_at": "Γ", "least_direct_gap_eV": 2.66, "numerical_error_eV": 0.07, "quasiparticle_weight_at_valence_top": 0.77, "quasiparticle_weight_at_conduction_bottom": 0.8, "gap_between_the_same_states_in_r²SCAN_eV": 1.97, "gap_between_the_same_states_with_bare_exchange_eV": 7.6}, "ground_state": {"method": "r²SCAN", "program": "dft", "energy_above_hull_meV_per_atom": 0, "band_gap_eV": 1.97, "magnetic_order": "none"}, "notes_on_the_results": {"notes": ["On 128 k-points, with the screening and the empty bands cut off at 100 eV, G₀W₀'s gap is an unconverged 2.32 eV. Extrapolating the mesh, from 54 and 128 points, changes that by +0.01 eV. Extrapolating the basis, by runs with harder PAW files and cutoffs of up to 260 eV on a coarser mesh, and by a remainder that is fitted to higher cutoffs in small cells, changes it by +0.33 eV. The numerical error is about ±0.07 eV, mostly from the basis."]}, "run_times": {"this_property": ["G₀W₀@r²SCAN quasiparticle energies with their ground state, 6 runs (10 atoms): from 11 s (4 k-points, 366 bands, 100 eV screening cutoff) to 74 s (4 k-points, 1,407 bands, 260 eV screening cutoff) on 4 vCPUs (Intel Xeon), summing to 3.0 min.", "G₀W₀@r²SCAN quasiparticle energies with their ground state (10 atoms, 128 k-points, 366 bands, 100 eV screening cutoff): 28 s on 16 vCPUs (Intel Xeon).", "r²SCAN single point with band energies (10 atoms, 72 k-points, bands at 28 k-points): 10 s on 4 vCPUs (Intel Xeon).", "Together these used 20 vCPU-minutes."]}}